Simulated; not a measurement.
{"formula": "Mn3GeC", "space_group": "Cmcm", "property": "magnetic ground state among collinear orders", "method": {"name": "r²SCAN", "program": "dft", "known_error": "On metals of V to Ni other than oxides and halides in our tests, it told rightly whether a magnet has a net moment or is an antiferromagnet in 82 of 96, made strong magnets' net moments 14% too large on average, and gave moments to 13 of 22 that have no magnetic order. Its competing phases and elements may have used any of our builds. Put on one zero, their energies agreed within 0.13 meV per atom in nine of ten, but about one magnetic run in fifty ended in another state."}, "notes": ["The moments are spins alone, and a site's is that within a sphere whose radius is about 0.4 of its atom's shortest bond.", "A label such as Mn1 counts that element's sites, in the structure's order.", "Plain r²SCAN's moments in the antiferromagnetic metals that we tested were about right where the measured ones are large, but 1 to 2 μB too high where those are about 2 μB or less. Plain r²SCAN also gives moments, small or large, to many metals that have no magnetic order."], "caution": "Some of these results are doubtful; see the notes after them.", "structure": {"cell": {"a": 2.95, "b": 10.315, "c": 7.769}, "sites": [["Mn", "4c", 0, 0.0405, 0.25], ["Mn", "8f", 0, 0.3725, 0.0372], ["Ge", "4c", 0, 0.7494, 0.25], ["C", "4a", 0, 0, 0]], "relaxed_in": "r²SCAN", "starting_structure": "a calculated one from the Open Quantum Materials Database"}, "values": {"magnetic_order": "antiferromagnetic", "kind_of_order_is_decided_in_this_method": true, "net_moment_μB_per_formula_unit": 0.0, "site_moments_μB": {"Mn1": [2.78, -2.78], "Mn2": [2.62, -2.62, 2.53, -2.53], "Ge": [0.1, -0.1], "C": [0.27, -0.27, 0.0]}, "list_of_orders": [{"order": "the ground state's order (spins opposed in half of the Mn2–Mn2 pairs at 2.68 Å, half of the Mn1–Mn2 pairs at 2.81 Å, none at 2.83 Å, half of the Mn2–Mn2 pairs at 2.89 Å and none at 2.93 Å)", "energy_meV_per_magnetic_atom": -9.8}, {"order": "parallel spins", "energy_meV_per_magnetic_atom": 0}, {"order": "spins opposed in all of the Mn2–Mn2 pairs at 2.68 Å, all of the Mn1–Mn2 pairs at 2.81 Å, none at 2.83 Å, all of the Mn2–Mn2 pairs at 2.89 Å and none at 2.93 Å", "energy_meV_per_magnetic_atom": 20}]}, "ground_state": {"method": "r²SCAN", "program": "dft", "energy_above_hull_meV_per_atom": 0}, "notes_on_the_results": {"notes": ["By their coarse meshes of k-points, the list's energies can be several meV off.", "Spins are opposed in half of the Mn2–Mn2 pairs at 2.69 Å and in 1/4 of the Mn1–Mn2 pairs at 2.82 Å.", "This is the lowest state found from 20 collinear starts. The list's distances and energies, per Mn, are from rougher runs with fewer k-points, on the structure relaxed from parallel spins. With the two compared states relaxed and with the full k-points, this state lies 22 meV per Mn below parallel spins. The list leaves out further states, from +31 up.", "In its magnetic order, a distortion shifts atoms by up to 0.03 Å, which is averaged out in the structure that is given."]}}